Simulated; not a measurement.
{"property": "binding energies and charge levels of a defect pair", "host": "rutile SnO₂", "formula": "SnO2", "space_group": "P4_2/mnm", "defect": "N on a site of O next to Ta on a site of Sn", "symbol": "N_O–Ta_Sn", "method": "The defects' values and the gaps are calculated by DFT, and not measured. The main ones are the hybrid HSE06's, with PBE0's and r²SCAN's beside them where those were obtained. The program is the DFT code, a plane-wave PAW code, at 420 eV, with one mean-value k-point in each supercell. In every functional the cell is held at r²SCAN's lattice, and the host's sites and the distances between them are r²SCAN's. At each charge r²SCAN relaxed many starts in the small cell (sites, bonds made or broken, spins and random moves), and the best of those in the main cell. HSE06 then relaxed the best few at the charges that might be stable, with further starts where a carrier might settle on one atom. PBE0, whose gap is wider, relaxed HSE06's lowest states again. Charged cells have Kumagai and Oba's correction (Phys. Rev. B 89, 195205), by our own code, with the static permittivity. Band edges are the perfect crystal's in the same functional, a hybrid's from a coarse mesh plus r²SCAN's change to a fine one, and they aren't shifted to the measured gap. As a check of the size, r²SCAN's lowest structures were relaxed again in the large cell. There is no spin–orbit coupling, dispersion term or vibrational energy. Each run's spin is collinear and fixed. Open shells with no net spin were tried only on dangling bonds in a covalent crystal, or where some moments had turned over by themselves. Holes on separate anions were mostly tried only with parallel spins, so their net spin is undecided.", "known_error": "Against 60 measured levels of pairs, most of them in Si and none a deep one in an oxide, this method's HSE06 missed by 0.09 eV on average and by at most 0.42, so close levels or spins may be in the wrong order, and 14 of the 60 came out metastable or at or beyond a band's edge. Against 18 measured binding energies HSE06 missed by 0.21 eV on average and by at most 0.74, nearly always binding too strongly. Other functionals' values weren't checked against measurements. Levels in wide-gap oxides and nitrides are probably less sure, since they move with the share of exact exchange. The large cell moved about 95% of r²SCAN's levels and bindings by 0.09 eV or less, though it tends to move a layered host's further. Searching 61 defects again, with three times the random moves, found a lower state in HSE06 for 5 of them, by 0.2 to 0.5 eV, and at 7 of 183 stable charges.", "definitions": "The two parts are nearest neighbours of their kinds of site, and an interstitial lies beside its partner or on an atom beside it. A binding energy is the separate parts' energy less the pair's, so it's positive where they attract. At a fixed charge the parts share it in the cheapest way that their counted states allow, which may leave a hole (h⁺) or an electron (e⁻) to the crystal. At a given Fermi level each has its own stable charge, and electrons come and go at that level. A neutral defect is the lowest of its neutral state and its charged ones with their carriers given to the crystal, at the band's edge or self-trapped. Each charge has the lowest sites, shape and spin that were found for it, so a level may join states on unlike sites. Levels are thermodynamic. Stable charges, structures and unlabelled values are HSE06's. A level at or just beyond an edge is of a localised state, and may lie inside the real gap, above all where HSE06's is too narrow. Another functional's values are for the same charges, from its own valence band, and may lie outside its own gap. They're left out where no such state was obtained in it, or its lowest isn't counted. A state isn't counted if a carrier has over 30% of its weight spread on the far half of the atoms, so shallow, hydrogen-like levels are missing, and such a donor or acceptor shows as charged across the gap. Nor is one in which the host breaks down at an extreme charge, by joining its anions with more holes than the parts bring or by further atoms leaving their sites, though most that have a milder charge's shape do count, as do most pairs with v_O at +2. Such states weren't searched in full. A state's energy is its cell's less the perfect cell's, with its electrons exchanged at the valence band's top and no reservoir for its atoms. Its nearest atoms are in Å from its middle. An atom's moment is the spin in its share of the cell, which can be a neighbour's dangling bond's. A small v is a vacancy.", "notes_with_values_in_HSE06_unless_they_name_another_method": ["Some of these results are doubtful; see the notes after them."], "band_gap_eV": {"HSE06": 2.84, "PBE0": 3.55, "r2SCAN": 1.77}, "binding_energies": {"at_fixed_charge": [{"reaction": "N_O(+5) + Ta_Sn(+1) → N_O–Ta_Sn(+6)", "doubt": "Undecided, since in HSE06 it would move by -0.8 eV with the rearranged states that aren't counted.", "binding_eV": {"HSE06": -0.51, "PBE0": -0.51, "r2SCAN": -0.56, "r2SCAN_in_the_large_cell": -0.44}}, {"reaction": "N_O(0) + Ta_Sn(+1) → N_O–Ta_Sn(+1)", "binding_eV": {"HSE06": -0.17, "PBE0": -0.17, "r2SCAN": -0.15, "r2SCAN_in_the_large_cell": -0.16}}, {"reaction": "N_O(-1) + Ta_Sn(+1) → N_O–Ta_Sn(0)", "binding_eV": {"HSE06": 0.78, "PBE0": 0.78, "r2SCAN": 0.79, "r2SCAN_in_the_large_cell": 0.79}}], "by_fermi_level_in_HSE06": [{"fermi_level": "the valence band's top", "reaction": "N_O(+5) + Ta_Sn(+1) → N_O–Ta_Sn(+6)", "doubt": "Undecided, since in HSE06 it would move by -0.8 eV with the rearranged states that aren't counted.", "binding_eV": {"HSE06": -0.51}}, {"fermi_level": "mid-gap", "reaction": "N_O(0) + Ta_Sn(+1) → N_O–Ta_Sn(+1)", "binding_eV": {"HSE06": -0.17}}, {"fermi_level": "the conduction band's bottom", "reaction": "N_O(-1) + Ta_Sn(+1) → N_O–Ta_Sn(0)", "binding_eV": {"HSE06": 0.78}}], "between_neutral_defects_in_HSE06": {"binding_eV": {"HSE06": 1.13}, "with_their_carriers_in_the_crystal": ["Ta_Sn(+1)"]}, "further_apart_in_r2SCAN": {"charge": 0, "about": "Some pairings beyond nearest neighbours, on the nearest pair's kinds of site, each relaxed once at its spin, with no search. A negative energy means that it's bound more strongly.", "pairings": [{"sites_apart_Å": 3.61, "energy_above_the_nearest_pair_eV": {"r2SCAN": 0.46}}, {"sites_apart_Å": 3.81, "energy_above_the_nearest_pair_eV": {"r2SCAN": 0.33}}, {"sites_apart_Å": 4.26, "energy_above_the_nearest_pair_eV": {"r2SCAN": 0.46}}, {"sites_apart_Å": 4.26, "energy_above_the_nearest_pair_eV": {"r2SCAN": 0.47}}, {"sites_apart_Å": 4.67, "energy_above_the_nearest_pair_eV": {"r2SCAN": 0.4}}, {"sites_apart_Å": 4.83, "energy_above_the_nearest_pair_eV": {"r2SCAN": 0.47}}]}}, "stable_charges_in_HSE06": [6, 1, 0], "charge_transition_levels": [{"transition": "(+6/+1)", "above_valence_band_eV": {"HSE06": 0.61, "PBE0": 1.0, "r2SCAN": -0.36, "r2SCAN_in_the_large_cell": -0.37}, "below_conduction_band_in_HSE06_eV": 2.23}, {"transition": "(+1/0)", "above_valence_band_eV": {"HSE06": 1.54, "PBE0": 1.93, "r2SCAN": 0.7, "r2SCAN_in_the_large_cell": 0.69}, "below_conduction_band_in_HSE06_eV": 1.3}], "levels_of_metastable_charges_between": [{"transition": "(+6/+5)", "above_valence_band_eV": {"HSE06": 1.15, "r2SCAN": 0.18}, "below_conduction_band_in_HSE06_eV": 1.69}, {"transition": "(+5/+4)", "above_valence_band_eV": {"HSE06": 0.36, "r2SCAN": -0.58}, "below_conduction_band_in_HSE06_eV": 2.48}, {"transition": "(+4/+3)", "above_valence_band_eV": {"HSE06": 0.49, "r2SCAN": -0.53}, "below_conduction_band_in_HSE06_eV": 2.35}, {"transition": "(+3/+2)", "above_valence_band_eV": {"HSE06": 0.69}, "below_conduction_band_in_HSE06_eV": 2.15}, {"transition": "(+2/+1)", "above_valence_band_eV": {"HSE06": 0.38}, "below_conduction_band_in_HSE06_eV": 2.46}], "parts_alone": {"N_O": {"stable_charges_in_HSE06": [5, 4, 0, -1], "charge_transition_levels": [{"transition": "(+5/+4)", "above_valence_band_eV": {"HSE06": 0.32, "PBE0": 0.7, "r2SCAN": -0.57, "r2SCAN_in_the_large_cell": -0.71}, "below_conduction_band_in_HSE06_eV": 2.53}, {"transition": "(+4/0)", "above_valence_band_eV": {"HSE06": 0.78, "PBE0": 1.16, "r2SCAN": -0.21, "r2SCAN_in_the_large_cell": -0.22}, "below_conduction_band_in_HSE06_eV": 2.07}, {"transition": "(0/-1)", "above_valence_band_eV": {"HSE06": 2.48, "PBE0": 2.88, "r2SCAN": 1.65, "r2SCAN_in_the_large_cell": 1.64}, "below_conduction_band_in_HSE06_eV": 0.36}], "levels_of_metastable_charges_between": [{"transition": "(+4/+3)", "above_valence_band_eV": {"HSE06": 1.03, "PBE0": 1.41, "r2SCAN": -0.06, "r2SCAN_in_the_large_cell": -0.11}, "below_conduction_band_in_HSE06_eV": 1.81}, {"transition": "(+3/+2)", "above_valence_band_eV": {"HSE06": 0.74, "PBE0": 1.13, "r2SCAN": -0.14, "r2SCAN_in_the_large_cell": -0.16}, "below_conduction_band_in_HSE06_eV": 2.1}, {"transition": "(+2/+1)", "above_valence_band_eV": {"HSE06": 1.02, "PBE0": 1.4, "r2SCAN": -0.22}, "below_conduction_band_in_HSE06_eV": 1.82}, {"transition": "(+1/0)", "above_valence_band_eV": {"HSE06": 0.32, "PBE0": 0.7, "r2SCAN": -0.42}, "below_conduction_band_in_HSE06_eV": 2.53}]}, "Ta_Sn": {"stable_charges_in_HSE06": [1], "charge_transition_levels": []}}, "states": [{"method": "HSE06", "charge": 6, "stable_for_fermi_levels_eV": [0.0, 0.61], "net_spin_μB": 0, "structure": "One Ta lies between the sites, with 6 O at 1.85 to 2.31 Å. One N lies between the sites, with 2 O at 1.24 to 1.25 Å. A 3-fold site of O is empty, 3.41 Å from the Ta and 1.99 Å from the N. A 6-fold site of Sn is empty, 1.92 Å from the Ta and 1.27 Å from the N. The two empty sites are 2.07 Å apart. Those two atoms are 3.18 Å apart.", "energy_eV": {"HSE06": -3728.585}, "of_which_Kumagai_Oba_correction_eV": 5.242, "nearest_atoms": ["Ta -1.98 0.32 -0.34", "N 1.19 0.14 -0.54", "O 1.33 1.38 -0.52", "O 1.05 -0.37 -1.67", "O -1.40 -1.44 -0.36", "O -1.11 1.06 1.16", "O -1.20 1.10 -1.87", "O -3.40 1.72 -0.34", "Sn -0.22 0.34 2.94", "O -3.59 -0.54 1.01", "O -3.61 -0.54 -1.74", "Sn 2.53 -2.36 1.23", "O 3.30 -1.29 -0.34", "O -1.43 -1.28 2.74", "O 3.16 -1.19 2.77", "O 1.31 1.64 2.74", "O 1.38 -3.00 2.79", "O 1.41 -3.04 -0.34"], "next_state_found": {"method": "HSE06", "higher_by_eV": {"HSE06": 0.25}, "net_spin_μB": 0, "structure": "One O lies between the sites, with 1 N at 1.20 Å, 3 O at 2.11 to 2.70 Å and 1 Sn at 2.52 Å. One N lies between the sites, with 2 O at 1.20 to 1.28 Å and 1 Sn at 2.41 Å. One Ta lies between the sites, with 6 O at 1.85 to 2.30 Å. A 3-fold site of O is empty, 1.85 Å from the O, 2.79 Å from the N and 3.41 Å from the Ta. A 6-fold site of Sn is empty, 1.56 Å from the O, 1.64 Å from the N and 1.92 Å from the Ta. A 3-fold site of O is empty, 1.10 Å from the O, 1.14 Å from the N and 3.64 Å from the Ta."}}, {"method": "HSE06", "charge": 5, "stable_for_fermi_levels_eV": null, "net_spin_μB": 1, "structure": "One N lies between the sites, with 2 O at 1.34 to 1.35 Å and 1 Sn at 2.33 Å. One Ta lies on a 6-fold site of Sn, with 6 O at 1.87 to 2.24 Å. A 3-fold site of O is empty, 1.38 Å from the N and 3.76 Å from the Ta. Those two atoms are 3.03 Å apart. Its largest moments, in μB, are 0.63 on N, 0.14 on O and 0.14 on O.", "energy_eV": {"HSE06": -3727.438}, "of_which_Kumagai_Oba_correction_eV": 3.826}, {"method": "HSE06", "charge": 4, "stable_for_fermi_levels_eV": null, "net_spin_μB": 0, "structure": "One N lies between the sites, with 2 O at 1.43 to 1.44 Å and 1 Ta at 2.11 Å. One Ta lies on a 6-fold site of Sn, with 5 O at 1.88 to 2.16 Å and 1 N at 2.11 Å. A 3-fold site of O is empty, 1.33 Å from the N and 2.27 Å from the Ta. Those two atoms are 2.11 Å apart.", "energy_eV": {"HSE06": -3727.077}, "of_which_Kumagai_Oba_correction_eV": 2.504}, {"method": "HSE06", "charge": 3, "stable_for_fermi_levels_eV": null, "net_spin_μB": 1, "structure": "One N lies between the sites, with 1 O at 1.37 Å, 1 Ta at 2.06 Å and 1 Sn at 2.23 Å. One Ta lies 0.39 Å from a 6-fold site of Sn, with 5 O at 1.87 to 2.18 Å and 1 N at 2.06 Å. A 3-fold site of O is empty, 1.02 Å from the N and 2.34 Å from the Ta. Those two atoms are 2.06 Å apart. Its largest moments, in μB, are 0.75 on N and 0.14 on O.", "energy_eV": {"HSE06": -3726.582}, "of_which_Kumagai_Oba_correction_eV": 1.463}, {"method": "HSE06", "charge": 2, "stable_for_fermi_levels_eV": null, "net_spin_μB": 0, "structure": "One O lies between the sites, with 1 N at 1.49 Å, 1 Ta at 2.01 Å, 1 Sn at 2.24 Å and 4 O at 2.62 to 2.76 Å. One N lies 0.34 Å from a 3-fold site of O, with 1 O at 1.49 Å, 1 Ta at 2.11 Å and 2 Sn at 2.16 to 2.19 Å. One Ta lies on a 6-fold site of Sn, with 5 O at 1.89 to 2.03 Å and 1 N at 2.11 Å. A 3-fold site of O is empty, 1.13 Å from the O, 2.59 Å from the N and 2.29 Å from the Ta.", "energy_eV": {"HSE06": -3725.894}, "of_which_Kumagai_Oba_correction_eV": 0.656}, {"method": "HSE06", "charge": 1, "stable_for_fermi_levels_eV": [0.61, 1.54], "net_spin_μB": 1, "structure": "One N lies on a 3-fold site of O, with 1 Ta at 2.12 Å, 2 Sn at 2.12 Å and 1 O at 2.69 Å. One Ta lies on a 6-fold site of Sn, with 5 O at 1.97 to 1.99 Å and 1 N at 2.12 Å. Those two atoms are 2.12 Å apart. Its largest moments, in μB, are 0.90 on N.", "energy_eV": {"HSE06": -3725.512}, "of_which_Kumagai_Oba_correction_eV": 0.186, "nearest_atoms": ["N 0.75 0.75 0.00", "Ta -0.75 -0.75 0.00", "O -2.13 -2.15 0.00", "O -1.60 0.21 -1.51", "O 0.23 -1.59 -1.51", "O -1.60 0.21 1.52", "O 0.23 -1.59 1.52", "Sn 1.73 1.73 1.61", "Sn 1.73 1.73 -1.61", "O 2.66 2.65 0.00"]}, {"method": "HSE06", "charge": 0, "stable_for_fermi_levels_eV": [1.54, 2.84], "net_spin_μB": 0, "structure": "One N lies on a 3-fold site of O, with 1 Ta at 1.89 Å, 2 Sn at 2.06 to 2.09 Å and 1 O at 2.63 Å. One Ta lies on a 6-fold site of Sn, with 1 N at 1.89 Å and 5 O at 2.00 to 2.16 Å. Those two atoms are 1.89 Å apart.", "energy_eV": {"HSE06": -3723.973}, "of_which_Kumagai_Oba_correction_eV": 0, "nearest_atoms": ["N 0.44 -0.44 -0.72", "Ta -0.44 0.44 0.72", "O -1.42 1.42 -0.72", "O 0.42 -0.42 2.33", "O -1.94 -0.94 0.82", "O 0.93 1.94 0.82", "Sn 1.89 -1.89 -0.79", "Sn -0.45 0.45 -2.38", "O -1.40 1.40 2.38"], "next_state_found": {"method": "HSE06", "higher_by_eV": {"HSE06": 0.06}, "net_spin_μB": 0, "structure": "One N lies on a 3-fold site of O, with 1 Ta at 1.89 Å and 2 Sn at 2.07 Å. One Ta lies on a 6-fold site of Sn, with 1 N at 1.89 Å and 5 O at 2.02 to 2.17 Å. Those two atoms are 1.89 Å apart."}}], "search": {"charges_tried": [-2, -1, 0, 1, 2, 3, 4, 5, 6, 7, 8], "r2SCAN_relaxations_in_the_small_cell": 648, "r2SCAN_relaxations_in_the_main_cell": 65, "HSE06_relaxations": 29}, "host_crystal": {"lattice": "relaxed in r²SCAN", "primitive_cell_Å": ["0.0000 0.0000 3.2003", "4.7600 0.0000 0.0000", "0.0000 4.7600 0.0000"], "atoms_Å": ["Sn 0.0000 0.0000 0.0000", "Sn 2.3800 2.3800 1.6002", "O 1.4560 1.4560 0.0000", "O 3.3040 3.3040 0.0000", "O 0.9240 3.8361 1.6002", "O 3.8361 0.9240 1.6002"], "static_permittivity_in_r2SCAN_xx_yy_zz": [11.9, 11.9, 9.6], "supercells": {"small": {"atoms": 72, "nearest_image_Å": 9.6}, "main": {"atoms": 120, "nearest_image_Å": 12.4, "matrix": [[-2, 2, -1], [2, -1, -2], [-2, -2, 1]], "k_point": [0.188, -0.23, 0.25]}, "large": {"atoms": 288, "nearest_image_Å": 16.5}}}, "notes_on_the_results": {"notes_with_values_in_HSE06_unless_they_name_another_method": ["N_O–Ta_Sn(+6) has a charge correction of 5.2 eV, so its energy is less sure.", "N_O–Ta_Sn(+6) fits a point charge poorly, so its correction may be off by 0.4 eV, by a rough estimate.", "N_O–Ta_Sn(+6) has a state in which atoms of the host have joined or left their sites, which isn't counted, whether the host or a guest holds the further holes. It would lie under the less positive charges for a Fermi level below 0.69 eV. The state that is given lies 0.36 eV above it.", "N_O(+5) is metastable: in r²SCAN the same atoms are 0.75 eV lower as another defect, which isn't counted and wasn't itself searched. There: One Sn lies between the sites, with 4 O at 1.92 to 2.03 Å and 1 N at 2.33 Å. One N lies 0.76 Å from a 6-fold site of Sn, with 2 O at 1.25 Å and 1 Sn at 2.33 Å. A 3-fold site of O is empty, 3.31 Å from the Sn and 2.03 Å from the N. Those two atoms are 2.33 Å apart.", "N_O(+5) has a charge correction of 3.8 eV, so its energy is less sure.", "N_O(+5) fits a point charge poorly, so its correction may be off by 0.2 eV, by a rough estimate.", "N_O(+4) fits a point charge poorly, so its correction may be off by 0.2 eV, by a rough estimate.", "N_O(+4) has a state in which atoms of the host have joined or left their sites, which isn't counted, whether the host or a guest holds the further holes. It would lie under the less positive charges for a Fermi level below 0.94 eV. The state that is given lies 0.65 eV above it.", "N_O(+5) has a state in which atoms of the host have joined or left their sites, which isn't counted, whether the host or a guest holds the further holes. It would lie under the less positive charges for a Fermi level below 0.92 eV. The state that is given lies 1.19 eV above it."]}, "run_times": ["search of many r²SCAN relaxations, four at a time, in the small cell, 14 runs (72 atoms): 433 to 1,897 s each on 16 vCPUs (AMD EPYC).", "r²SCAN relaxation, in the main cell, 73 runs: 39 to 214 s each on 8 vCPUs (AMD EPYC, Intel Xeon).", "HSE06 band edges, in the primitive cell (6 atoms): 9 s on 32 vCPUs (AMD EPYC).", "r²SCAN band edges, in the primitive cell, 2 runs (6 atoms): 8 s each on 32 vCPUs (AMD EPYC).", "HSE06 relaxation, in the main cell, 30 runs: 6 to 17 s each on one H100.", "r²SCAN relaxation, in the large cell, 4 runs: 4 to 9 s each on one H100.", "PBE0 relaxation, in the main cell, 4 runs: 5 to 7 s each on one H100.", "PBE0 band edges, in the primitive cell (6 atoms): 8 s on 32 vCPUs (AMD EPYC)."]}